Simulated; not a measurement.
{"formula": "RbMgNpTe3", "space_group": "Cmcm", "property": "relaxed structure and formation energy", "method": {"name": "r²SCAN+rVV10", "program": "dft", "known_error": "On compounds of Pa to Cm in our tests, with or without rVV10, it missed over 50 measured formation enthalpies by 0.07 to 0.08 eV per atom and 147 volumes by 2.2% on average."}, "notes": ["A learned potential took the relaxation's first steps, and DFT finished it. No distortion of lower symmetry was looked for, except any that an order of spins or orbitals brings, so the crystal may be unstable against one.", "The values with spin–orbit coupling rest on a further run, with no atom moved and the spins started along c. All the others leave it out. With Pa to Cm we haven't tested the coupling's effect on the formation energy against measurement, and it can differ much between functionals and between programs.", "The hull is built from a list of measured and predicted phases of these elements, in the same method. Most of those were relaxed by a learned potential and then loosely by DFT, which in a few left the potential's cell as it was.", "In our tests the cohesive energies of Th to Cm missed by up to 1 eV per atom.", "A label such as Te1 counts that element's sites, in the structure's order.", "The formation energy is relative to bcc Rb, hcp Mg, α-Np and trigonal Te.", "Our list of phases has no other structure of this formula, so none was compared.", "A partly filled 5f shell has several states in r²SCAN, and a calculation can end in one that is up to 0.1 eV per atom above the lowest, with another gap and another ranking of the magnetic orders.", "The moments on neptunium are the spins alone, without the orbital moment, which opposes the spin and is usually as large or larger. The real moments on neptunium, and their order, may be quite different, or they may vanish.", "Neptunium has no stable isotope, so this crystal is radioactive.", "With moments on an open 5f shell, the gap in r²SCAN+rVV10 was typically one to two thirds of HSE06's in our tests, both without spin–orbit coupling, which may narrow them.", "With spin–orbit coupling a gap in r²SCAN+rVV10 is usually too narrow, so it needn't be nearer the real one than the gap without.", "r²SCAN+rVV10 can choose the wrong magnetic order, or give one to a crystal that really has none."], "caution": "Some of these results are doubtful; see the notes after them.", "structure": {"cell": {"a": 4.599, "b": 15.884, "c": 12.049}, "sites": [["Rb", "4c", 0, 0.2528, 0.25], ["Mg", "4c", 0, 0.5372, 0.25], ["Np", "4a", 0, 0, 0], ["Te", "4c", 0, 0.9324, 0.25], ["Te", "8f", 0, 0.3692, 0.5576]], "relaxed_in": "r²SCAN+rVV10", "before_relaxation": {"source": "a calculated one from the Open Quantum Materials Database", "space_group": "Cmcm", "cell": {"a": 4.609, "b": 16.388, "c": 12.054}, "sites": [["Rb", "4c", 0, 0.2539, 0.25], ["Mg", "4c", 0, 0.5365, 0.25], ["Np", "4a", 0, 0, 0], ["Te", "4c", 0, 0.9351, 0.25], ["Te", "8f", 0, 0.3736, 0.556]]}}, "values": {"formation_energy_eV_per_atom": -1.286, "energy_above_hull_meV_per_atom": 12, "cohesive_energy_eV_per_atom": 3.8, "band_gap_eV": 1.03, "gap_is_direct": false, "least_direct_gap_eV": 1.13, "density_g_per_cm3": 5.51, "volume_Å3_per_atom": 36.67, "magnetic_order": "ferromagnetic", "kind_of_order_is_decided_in_this_method": false, "net_moment_μB_per_formula_unit": 4.0, "formation_energy_with_spin_orbit_eV_per_atom": -1.244, "band_gap_with_spin_orbit_eV": 0.82, "dimensions_of_bonding": 3, "is_polar": false, "nearest_neighbours_Å": {"Mg–Te": 2.75, "Np–Te": 3.18, "Rb–Te": 3.66}, "neighbours": {"Rb": "8 Te (2 at 3.66, 4 at 3.80 and 2 at 4.14 Å) and 2 Mg at 4.12 Å", "Mg": "4 Te (2 at 2.75 and 2 at 2.84 Å) [MgTe₄ tetrahedron, angles 108 to 115°]", "Np": "6 Te (4 at 3.18 and 2 at 3.20 Å) [NpTe₆ octahedron]", "Te1": "2 Mg at 2.84 Å (108° apart), 2 Np at 3.20 Å and 2 Rb at 3.66 Å", "Te2": "1 Mg at 2.75 Å, 2 Np at 3.18 Å and 3 Rb (2 at 3.80 and 1 at 4.14 Å)"}, "shortest_distances_of_other_pairs_Å": {"Mg–Np": 3.84}, "lowest_mixture_of_other_formulas": [{"formula": "RbNpTe2", "space_group": "R-3m", "share_of_atoms": 0.667, "formation_energy_eV_per_atom": -1.432, "structure_is_from": "Alexandria"}, {"formula": "MgTe", "space_group": "P6_3mc", "share_of_atoms": 0.333, "formation_energy_eV_per_atom": -1.029, "structure_is_from": "the Materials Project"}], "energy_above_that_mixture_meV_per_atom": 12}, "notes_on_the_results": {"notes": ["Through its 4 Te, Mg shares edges with 4 Np, and corners with 2 Mg (Mg–Te–Mg 108°). Through its 6 Te, Np shares edges with 4 Mg and 2 Np, and corners with 2 Np (Np–Te–Np 141°). That count leaves out Rb.", "The magnetic order is undecided, since the lowest states are too close to rank with confidence.", "The gap depends on the order: in r²SCAN+rVV10 and on the same k-points, another state, with opposed spins and no net moment, has a gap that is 0.07 eV wider.", "The band gap is indirect, from Γ to the zone-boundary point k = (0, 1, 0). Both edges of the gap belong to the majority spin. The least direct gap within one spin lies at the zone-boundary point k = (0, 1, 0). Here k is in the reciprocal axes of the conventional cell.", "A run with spin–orbit coupling can settle in several states, so it was started both afresh and from the saved density of a run without the coupling. The start from the density gives the values with the coupling, since it ended 175 meV per Np atom below the fresh start, which had a gap of 0.41 eV. These starts can't rule out a still lower state. Each run that read the density was on the DFT code, and its time includes a repeat of the run that saved it."]}, "run_times": {"relaxation_and_ground_state": ["The learned potential PET-OMat, first guess at the structure, which DFT may not use (12 atoms): 7 s on 4 vCPUs (AMD EPYC).", "r²SCAN+rVV10 single point, 6 runs (12 atoms, spin-polarised): from 69 s (24 k-points, light settings) to 4.7 min (24 k-points) on 4 vCPUs (Intel Xeon), summing to 11 min.", "r²SCAN+rVV10 single point, 7 runs (24 atoms, spin-polarised, light settings): from 21 s (12 k-points) to 79 s (15 k-points) on 16 vCPUs, summing to 5.6 min.", "r²SCAN+rVV10 relaxation, 4 runs (spin-polarised): from 2.5 min (12 atoms, 96 k-points, 2 steps) to 8.2 min (24 atoms, 48 k-points, 2 steps) on 16 vCPUs (Intel Xeon), summing to 22 min.", "r²SCAN+rVV10 single point with band energies, 3 runs (12 atoms, spin-polarised): from 48 s (96 k-points, bands at 15 k-points) to 2.1 min (96 k-points, bands at 49 k-points) on 16 vCPUs, summing to 4.3 min.", "r²SCAN+rVV10+SOC single point with band energies, 2 runs (12 atoms, 20 k-points): 4.1 min (bands at 14 k-points) and 12 min (with a search for the band edges over many further k-points) on 16 vCPUs (Intel Xeon).", "r²SCAN+rVV10+SOC single point with band energies, 2 runs (12 atoms, 20 k-points): 15 min (bands at 14 k-points) and 37 min (with a search for the band edges over many further k-points) on 4 vCPUs (Intel Xeon).", "Together these used 17 vCPU-hours."]}}